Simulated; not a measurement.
{"formula": "W3Se4S2", "space_group": "P-6m2", "property": "point defect", "of": {"defect": "interstitial H"}, "method": {"name": "DD-RSH-CAM supercell at one k-point, with the atoms held where r²SCAN+rVV10 left them after a search in PBEsol, and corrected for its size", "program": "VASP 6.6.1, with our DFT code for the band gap and the permittivities, and pydefect 0.10.1 for the correction"}, "notes": ["Charges from +1 to −1 were calculated, in a supercell of 81 atoms whose images lie 9.8 Å apart. There, at one mean-value k-point, away from Γ, VASP relaxed 13 defect structures with PBEsol, and then, with r²SCAN+rVV10, the best at each charge that the defect held. A relaxation stops, often at its first step in the second functional, once it is predicted to gain under 4 meV more in the first or 8 meV in the second, and that gain is counted. One that runs out of steps may have up to 50 meV left. The size correction (after Kumagai and Oba) uses a static permittivity of 5.3 to 13.9 by axis.", "Only its likeliest places were calculated, so a lower one may have been missed. Only the nearest neighbours are listed, so longer bonds may be left out.", "A shallow level's depth isn't the hybrid's own, since the model takes its mass and permittivity from the study in r²SCAN.", "The remaining notes are on the crystal's structure and ground state.", "With spin–orbit coupling a gap in r²SCAN+rVV10 is usually too narrow, so it needn't be nearer the real one than the gap without."], "caution": "Some of these results are doubtful; see the notes after them.", "values": {"host_band_gap_eV": 1.17, "stable_charges": [1, 0], "transition_levels": [{"charges": "+1/0", "above_valence_band_eV": 1.11, "below_conduction_band_eV": 0.06, "kind": "shallow donor"}]}, "structure": {"cell": {"a": 3.253, "c": 20.001}, "sites": [["W", "1a", 0, 0, 0], ["W", "2h", "1/3", "2/3", 0.3197], ["Se", "2g", 0, 0, 0.2356], ["Se", "2g", 0, 0, 0.4038], ["S", "2h", "1/3", "2/3", 0.0768]], "relaxed_in": "r²SCAN+rVV10", "starting_structure": "a calculated one from the Alexandria database"}, "ground_state": {"method": "r²SCAN+rVV10", "program": "our DFT code", "energy_above_hull_meV_per_atom": 21, "magnetic_order": "none"}, "notes_on_the_results": {"notes": ["The perfect crystal gains by a distortion that a defect or a carrier set off in another calculation, so it is probably unstable at 0 K, and these numbers are for the undistorted form.", "VASP then ran DD-RSH-CAM on four of the defect's structures and on the perfect cell, with the atoms held. Those are the states that were stable in r²SCAN or might become so, and the hybrid hasn't tested any other charge. The valence-band top is the perfect cell's highest level, moved by r²SCAN's step from its k-point to the true top, and the gap of 1.2 eV is DD-RSH-CAM's by our DFT code. These values leave out spin–orbit coupling, which narrows the ground state's gap by 0.14 eV. DD-RSH-CAM's share of exact exchange falls from 100% at short range to 9% at long range, which is the inverse of the crystal's electronic permittivity, and is half way between at 0.4 Å. Where a band edge is made of d levels whose shell isn't full, DD-RSH-CAM's gap can be far too wide: by 1 to 3 eV in the monoxides from MnO to NiO (Liu et al., 2020, J. Phys.: Condens. Matter 32, 015502). In our tests it is 0.7 eV too wide in TiO₂, whose shell is empty, and in LiCoO₂, whose cobalt has no moment, it is 6.5 eV where HSE06 gives 4.2.", "As the Fermi level rises through the gap, the defect's charge goes from +1 to 0. (+1/0) is shallow: no deeper state of its electron was found, and a hydrogen-like model with a calculated band mass of 0.43 free-electron masses binds it by roughly 0.058 eV. No negative state was found to be stable in the gap (though −1 misses by only 0.06 eV).", "Counting from the valence-band top, the study from r²SCAN+rVV10's energies, in HSE06's gap of 1.1 eV, has (+1/−1) at 0.97 eV. That puts (+1/−1) 0.11 eV below HSE06's conduction-band bottom.", "At a charge of +1, it has 1 S at 1.36 Å.", "In r²SCAN+rVV10 the lowest state at a charge of −1 came from the proton's own structure, and lies 0.34 eV below the best from the other starting structures. From +1 to that state the H stays bonded to S, and one W–S bond lengthens from 2.41 to 2.81 Å.", "The remaining notes are on the crystal's structure and ground state.", "At its size, the gap in r²SCAN+rVV10 is typically 20 to 40% too narrow, by our tests, and can be under half the real one."], "on_the_method": {"known_error": "This sort of defect wasn't checked systematically, but donors' levels deeper than 0.1 eV were 0.4 eV from measured ones on average, and anion vacancies' 0.2 eV."}}, "run_times": {"this_property": ["Our DFT code, r²SCAN DFPT permittivity and Born charges with their ground state (9 atoms, 200 k-points, further k-points of its own for the field's response): 26 s on 16 vCPUs (AMD EPYC).", "Our DFT code, RPA@r²SCAN dielectric matrix at one q-point with its ground state (9 atoms, 9 k-points, 765 empty bands, 150 eV screening cutoff): 31 s on 16 vCPUs (Intel Xeon).", "Our DFT code, DD-RSH-CAM single point, 2 runs (9 atoms, 128 k-points): 76 to 88 s each on 16 vCPUs (Intel Xeon).", "Our DFT code, DD-RSH-CAM's screened stand-in single point with band energies (9 atoms, 128 k-points, bands at 3 k-points): 1.9 min on 16 vCPUs (Intel Xeon).", "Our DFT code, r²SCAN single point, 2 runs (9 atoms): 12 s (98 k-points) and 19 s (288 k-points) on 4 vCPUs (AMD EPYC).", "Our DFT code, r²SCAN single point with band energies, 3 runs (9 atoms, 200 k-points): from 18 s (bands at 6 k-points) to 24 s (bands at 79 k-points) on 4 vCPUs (AMD EPYC), summing to 65 s.", "Our DFT code, HSE06 single point with band energies (9 atoms, 128 k-points, bands at 3 k-points): 1.8 min on 16 vCPUs (Intel Xeon).", "Our DFT code, HSE06 single point (9 atoms, 128 k-points): 55 s on 16 vCPUs (Intel Xeon).", "Our DFT code, r²SCAN single point with band energies (9 atoms, 162 k-points, bands at 4 k-points): 13 s on 4 vCPUs (Intel Xeon).", "Our DFT code, r²SCAN DFPT Γ-point phonons, permittivity and Born charges with their ground state (9 atoms, 200 k-points, further k-points of its own for the field's response): 65 s on 16 vCPUs (Intel Xeon).", "pydefect, finite-size charge corrections, 20 runs: 2 to 3 s each on 4 vCPUs, summing to 51 s.", "Its runs, timed or not, include those on the perfect crystal, and the semilocal search for the defect's structures."]}}